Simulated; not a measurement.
{"series": "Loss of Cl from MCl(NMe2)2 as a radical, in the gas", "what_changes": "the central atom, M", "about": "These values are gathered from the members' own records, and the series may have further members that aren't given here. A pair of members is compared in the methods that have both. The methods disagree on it if two put it in opposite orders, each by more than any stated margin, and it's otherwise too close to tell if one is within that margin. Signs are counted likewise. A percentage is null where the mean size is within the margin. Agreement between methods doesn't show that they're right.", "quantities": [{"quantity": "the reaction's enthalpy at 298 K, in kJ/mol", "methods_and_checks": ["Single points, in Gaussian bases, on PBE0-D3(BJ) structures, with shared vibrational and spin–orbit terms. CCSD(T) is in a triple-zeta basis, with MP2's correction to quadruple zeta. A member may never have been made. The check that follows covers only the members that are marked as within it. On 36 measured main-group bond enthalpies (nearly all to H, halogens or alkyls, and none of them to Ga or In), ωB97M-V is off by a mean of 10 kJ/mol (3.1%), and passes the marks that were set beforehand."], "members": [{"member": "BCl(NMe2)2", "ωB97M-V": 518.2, "PBE0-D3(BJ)": 499.4, "r²SCAN-D4": 493.4, "ωB97M(2)": 511.2, "CCSD(T)": 503.7}, {"member": "AlCl(NMe2)2", "ωB97M-V": 521.7, "PBE0-D3(BJ)": 496.8, "r²SCAN-D4": 498.1, "ωB97M(2)": 508.3, "CCSD(T)": 504.8}, {"member": "GaCl(NMe2)2", "ωB97M-V": 443.8, "PBE0-D3(BJ)": 436.2, "r²SCAN-D4": 430.6, "ωB97M(2)": 444.1, "CCSD(T)": 442.1}, {"member": "InCl(NMe2)2", "note": "In PBE0-D3(BJ), InCl(NMe2)2 keeps 1 stray imaginary mode, of up to 52i cm⁻¹, which pushing the atoms that way didn't remove. The DFT code warned of In(NMe2)2 in CCSD(T) (large singles), so that method's value is less sure.", "ωB97M-V": 399.3, "PBE0-D3(BJ)": 380.8, "r²SCAN-D4": 366.6, "ωB97M(2)": 395.6, "CCSD(T)": 386.2}], "agreement": {"margin": 4.0, "all methods": {"on_each_member's_sign": {"agree": 4, "disagree": 0}, "on_each_pair's_order": {"agree": 5, "disagree": 0, "too_close_to_tell": 1}}, "PBE0-D3(BJ) against ωB97M-V": {"on_each_member's_sign": {"agree": 4, "disagree": 0}, "on_each_pair's_order": {"agree": 5, "disagree": 0, "too_close_to_tell": 1}, "mean_difference": -17.5, "mean_absolute_difference_as_percent_of_the_mean_size": 3.7, "mean_absolute_difference_in_changes_between_members_as_percent_of_their_mean_size": 11.8}, "r²SCAN-D4 against ωB97M-V": {"on_each_member's_sign": {"agree": 4, "disagree": 0}, "on_each_pair's_order": {"agree": 5, "disagree": 0, "too_close_to_tell": 1}, "mean_difference": -23.6, "mean_absolute_difference_as_percent_of_the_mean_size": 5.0, "mean_absolute_difference_in_changes_between_members_as_percent_of_their_mean_size": 13.5}, "ωB97M(2) against ωB97M-V": {"on_each_member's_sign": {"agree": 4, "disagree": 0}, "on_each_pair's_order": {"agree": 5, "disagree": 0, "too_close_to_tell": 1}, "mean_difference": -5.95, "mean_absolute_difference_as_percent_of_the_mean_size": 1.3, "mean_absolute_difference_in_changes_between_members_as_percent_of_their_mean_size": 10.1}, "CCSD(T) against ωB97M-V": {"on_each_member's_sign": {"agree": 4, "disagree": 0}, "on_each_pair's_order": {"agree": 5, "disagree": 0, "too_close_to_tell": 1}, "mean_difference": -11.6, "mean_absolute_difference_as_percent_of_the_mean_size": 2.5, "mean_absolute_difference_in_changes_between_members_as_percent_of_their_mean_size": 10.6}}}, {"quantity": "the length of the bond that breaks, in Å", "methods_and_checks": ["Relaxed in PBE0-D3(BJ), in the DFT code. On 33 measured gas-phase bond lengths, PBE0-D3(BJ) is off by a mean of 0.009 Å (0.5%), and passes the marks that were set beforehand."], "members": [{"member": "BCl(NMe2)2", "PBE0-D3(BJ)": 1.804}, {"member": "AlCl(NMe2)2", "PBE0-D3(BJ)": 2.104}, {"member": "GaCl(NMe2)2", "PBE0-D3(BJ)": 2.145}, {"member": "InCl(NMe2)2", "PBE0-D3(BJ)": 2.338}]}]}